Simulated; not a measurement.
{"formula": "MgNb2O6", "space_group": "P4_2/mnm", "property": "vacancy", "of": {"defect": "Nb vacancy", "charge": 0}, "method": {"name": "r²SCAN supercell, relaxed in a fixed cell", "program": "dft", "known_error": "In 25 pure metals the vacancy's energy was 0.3 eV from the measured one on average and up to 1.1 eV off, and five vacancies other than O's in compounds with a gap were 0.2 to 1.1 eV too low; no alloy or metallic compound was checked, and of magnetic compounds only two oxides, whose O vacancies were 0.3 and 0.9 eV too high."}, "notes": ["Only the neutral defect was calculated, though in a crystal with a gap a charged one may cost less.", "The remaining notes are on the crystal's structure and ground state.", "The gap in r²SCAN is typically 20 to 30% too narrow, by our tests."], "structure": {"cell": {"a": 4.728, "c": 9.184}, "sites": [["Mg", "2a", 0, 0, 0], ["Nb", "4e", 0, 0, 0.3322], ["O", "4f", 0.3107, 0.3107, 0], ["O", "8j", 0.298, 0.298, 0.3247]], "relaxed_in": "r²SCAN", "starting_structure": "a guess, made by putting other elements into another crystal's structure, and relaxing or resizing it with learned potentials"}, "values": {"formation_energy_with_its_atom_put_in_its_element_eV": null, "element_as": null, "change_of_net_moment_muB": null}, "ground_state": {"method": "r²SCAN", "program": "dft", "energy_above_hull_meV_per_atom": 36, "magnetic_order": "none"}, "notes_on_the_results": {"notes": ["Its energy isn't settled. The crystal itself has a lower form, into which the defect lets it relax. With the atom put back, the supercell of 90 atoms relaxes to 8 meV per atom under the crystal, or 0.70 eV in all. There Nb has moved furthest, by 0.22 Å, and to within 0.1 Å the space group is P2_1/c. In a supercell of 90 atoms that repeats every 10.3 Å, the calculation gave 14.10 eV for the vacancy, against bcc Nb (space group Im-3m). The vacancy is set against the supercell relaxed without it, which lies 0.70 eV under the undistorted crystal. The cell's net moment changed by 1.00 μB. A lone vacancy's energy in this crystal may be very different, so nothing here counts as a value. A learned potential (PET-OMat) finds the crystal itself ready to distort, as DFT does, so DFT started from the undistorted crystal. There was no general search for other minima, and one may be lower. Nine further starting structures for DFT had a new bond or two between the vacancy's anions, or one anion moved into the empty site. One of the second kind gave the lowest form. Its lead over the other forms may include the crystal's own gain.", "The remaining notes are on the crystal's structure and ground state.", "The crystal lies 36 meV per atom above another structure of this formula, a measured one (COD 9012222) in space group Pbcn."]}, "run_times": {"this_property": ["The learned potential PET-OMat, relaxations of a supercell with a vacancy (89 atoms, 1 defect position): 2.5 min on 16 vCPUs (AMD EPYC).", "r²SCAN relaxation in a fixed cell, 21 runs (8 k-points): from 51 s (90 atoms, 6 steps) to 8.3 min (89 atoms, spin-polarised, 31 steps) on 16 vCPUs (Intel Xeon), summing to 61 min.", "r²SCAN single point, 22 runs: from 29 s to 2.0 min (both of those: 89 atoms, 8 k-points, spin-polarised) on 16 vCPUs, summing to 22 min.", "r²SCAN single point, 2 runs (18 atoms): 11 s (40 k-points) and 17 s (90 k-points) on 4 vCPUs (Intel Xeon).", "Together these used 23 vCPU-hours.", "Its runs, timed or not, include those on the perfect crystal, but not any shared ones behind its element's energy."]}}